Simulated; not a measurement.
{"formula": "VRu2Ir", "space_group": "Ama2", "property": "plasma frequency and Fermi velocity", "method": {"name": "r²SCAN", "program": "The DFT code and BoltzTraP2 26.3.1", "known_error": "In our tests on 28 metals, its plasma frequencies missed the measured ones by 13% in the median and were mostly too high, most of all in the magnets Fe and FeSn, at 1.7 and 2.6 times the measured."}, "notes": ["BoltzTraP2 interpolated the bands from 812 irreducible k-points. The sums over the Fermi surface are at 300 K, without spin–orbit coupling. The plasma frequency is Drude's, unscreened. All electrons are taken to have one mean free path λ, which isn't calculated. Correlations that make electrons heavier are left out.", "These are the figures of the magnetic order that is given, and can change much with that order.", "The remaining notes are on the crystal's structure and ground state.", "r²SCAN can give a metal moments that are too large, or that the real one lacks, and can choose the wrong order."], "structure": {"cell": {"a": 4.262, "b": 9.391, "c": 5.423}, "sites": [["V", "4b", 0.25, 0.1679, 0], ["Ru", "4b", 0.25, 0.169, 0.4985], ["Ru", "4b", 0.25, 0.4139, 0.7467], ["Ir", "4b", 0.25, 0.4145, 0.2511]], "relaxed_in": "r²SCAN", "starting_structure": "a calculated one from the Open Quantum Materials Database"}, "values": {"plasma_frequency_eV": 4.52, "rms_fermi_velocity_1e5_m_per_s": 3.36, "resistivity_times_mean_free_path_1e-16_ohm_m2": 9.23, "lowest_plasma_frequency_eV": 3.96, "highest_plasma_frequency_eV": 5.37, "resistivity_times_mean_free_path_along_best_axis_1e-16_ohm_m2": 6.35, "resistivity_times_mean_free_path_along_worst_axis_1e-16_ohm_m2": 12.1, "spin_polarisation_of_current_percent": 16}, "ground_state": {"method": "r²SCAN", "program": "dft", "energy_above_hull_meV_per_atom": 26, "magnetic_order": "ferromagnetic"}, "notes_on_the_results": {"notes": ["The plasma frequency is 5.37 eV along a, 4.10 along b and 3.96 along c, with a root mean square of 4.52.", "The resistivity times λ is 6.35 × 10⁻¹⁶ Ω m² along a, 11.8 along b and 12.1 along c, with a harmonic mean of 9.23.", "The mean plasma frequency is 3.45 eV for the majority spin and 2.93 eV for the minority spin, which add in squares. In these sums the two spins have 0.46 and 0.48 states per eV and atom, with root-mean-square velocities of 3.67 and 3.04 × 10⁵ m/s. With one relaxation time, the current's spin polarisation is 16%, in favour of the majority spin.", "The remaining notes are on the crystal's structure and ground state.", "Another structure of this formula, one from OQMD in space group P1, lies 20 meV per atom below the crystal."]}, "run_times": {"this_property": ["r²SCAN single point with band energies, 6 runs (8 atoms, 864 k-points, spin-polarised): from 28 s (bands at 135 k-points) to 44 s (bands at 320 k-points) on 16 vCPUs (AMD EPYC), summing to 3.4 min.", "BoltzTraP2, band interpolation and Boltzmann transport, 3 runs (8 atoms): from 9 s (18 bands, 135 irreducible k-points) to 15 s (20 bands, 812 irreducible k-points) on 4 vCPUs (AMD EPYC), summing to 36 s.", "Together these used 57 vCPU-minutes."]}}